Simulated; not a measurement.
{"formula": "Rb2TeBr2Cl4", "space_group": "I4/m", "property": "Bader charges", "method": {"name": "r²SCAN+rVV10, with Bader's analysis of the density", "program": "our DFT code", "known_error": "In our tests on over 100 crystals, our DFT code's and VASP's mean charges of an element differed by 0.01 e in the median, and by about 0.3 e at most, in perchlorates, where our DFT code's match a calculation with all the electrons."}, "notes": ["A Bader charge is not an oxidation state: in a salt it's usually smaller, and in an alloy it also counts how the atoms share the space.", "Our own script averages the atoms' charges, and gives any maximum of the density on a bond between two like atoms of a non-metal or metalloid to those atoms.", "The values leave out spin–orbit coupling.", "The remaining notes are on the crystal's structure and ground state.", "The gap of a halide in r²SCAN+rVV10 is typically 25 to 35% too narrow, by our tests."], "values": {"mean_charges_e": {"Rb": 0.88, "Te": 1.69, "Br": -0.52, "Cl": -0.6}, "mean_basin_volumes_Å3": {"Rb": 28.5, "Te": 17.6, "Br": 37.3, "Cl": 32.2}}, "structure": {"cell": {"a": 7.242, "c": 10.604}, "sites": [["Rb", "4d", 0, 0.5, 0.25], ["Te", "2a", 0, 0, 0], ["Br", "4e", 0, 0, 0.2557], ["Cl", "8h", 0.2106, 0.2818, 0]], "relaxed_in": "r²SCAN+rVV10", "starting_structure": "a calculated one, made by putting other elements into a structure from the Materials Project or the Crystallography Open Database and relaxing it with the learned potential PET-OMat"}, "ground_state": {"method": "r²SCAN+rVV10", "program": "our DFT code", "energy_above_hull_meV_per_atom": 3, "magnetic_order": "none"}, "run_times": {"this_property": ["Our DFT code, r²SCAN+rVV10 single point with Bader charges (9 atoms, 5×5×5 k-mesh): 34 s on 4 vCPUs (Intel Xeon)."]}}